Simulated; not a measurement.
{"material": "PtSn₂ on GaN(10-10)", "family": "contacts to nitride semiconductors", "design": {"semiconductor": "GaN", "face": "(10-10)", "contact": "PtSn2"}, "name": "PtSn₂ on GaN(10-10)", "semiconductor": "GaN", "semiconductor_face": "(10-10)", "contact": "PtSn2", "contact_structure": "relaxed from COD 1539835", "contact_space_group": "Fm-3m", "spin": "none, so any magnetic order is left out", "terminating_element": null, "segregated_element": null, "method": "Periodic cells of alternating semiconductor and contact, each with two interfaces and its own orientation of the contact, which takes the strain. The learned potential PET-MAD chose each cell's endings and arrangement. Our DFT code then relaxed all but the semiconductor's middle in r²SCAN (with that build's own PAW datasets, at 570 eV). That build's own runs of the bulk crystals set its energies and levels against tables of the crystals' lattices, energies of formation and HSE06 band edges. Those tables and the comparison with measurements were made beforehand, with older builds of our DFT code. The potential searched the cell twice, on slabs with 6 and with 12 Å of the contact, and the first structure was kept unless the second was over 0.02 J/m² lower by that potential. A barrier joins r²SCAN's Fermi level to the bulk's HSE06 band edges through the electrostatic potential in that middle, with spin–orbit coupling in the valence edge. It and the interface energy are means of the cell's two interfaces. The interface energy is against the bulk semiconductor and the strained contact, whose strain energy is the learned potential's, at the chemical potentials given, which are in the middle of any range that is left free, and against the pure element for any added atoms. That with no reservoir has each cell at the potentials that favour it least, of those that the two crystals allow. A relaxation has settled once its forces are under 0.12 eV/Å and the next step promises under 0.03 eV, or once they are under 0.35 eV/Å and two steps have gained under 0.03 eV.", "check_against_measurements": {"summary": "This method failed its comparison with measurements on such contacts. Against published electron barriers of 13 contacts on GaN and AlN, it was 1.16 eV off (root mean square), though studies of n-type and p-type layers differ by more than that among themselves. Within one study, the difference between two contacts was 1.00 eV off, which is worse than the 0.42 eV of predicting none. AlGaN₂, BN, most compounds and interface energies are unchecked. That comparison came before the search was made to favour stoichiometric faces, and a rerun of most of its cases was still worse than predicting none. The calculated gaps of GaN and AlN are 3.15 and 5.61 eV, against a measured 3.43 (Liu et al., MRS Proceedings) and 6.02 (Physical Review B 82, 075208, 2010). So these values are this method's, and aren't known to be a real contact's.", "properties": {}}, "notes": ["with one cell, the barrier is that of the arrangement found, and another search could give a different one", "every interface is clean and at 0 K; the search lets the outer 3 to 4 Å of each crystal mix, which for a reactive metal can take up most or all of the contact, as that may be only 11 Å thick", "the search is short and can miss the lowest arrangement, and the barriers have no image lowering or band bending", "the k-mesh is shifted to leave out the zone's centre, so states at a band's very edge aren't sampled; a negative barrier means that the Fermi level lies in the band, and its size is rough", "VASP supplied the band edges' small steps from the k-mesh to the true extrema, and the spin–orbit shift", "in choosing the cells, any more or less N than a stoichiometric face has was priced at whichever end of the semiconductor's range of chemical potentials favours it least"], "electron_barrier_eV": 1.1, "hole_barrier_eV": 2.05, "hse06_band_gap_eV": 3.15, "interface_energy_J_per_m2": 1.38, "interface_energy_with_no_reservoir_J_per_m2": 1.38, "values_are": "means over the cells", "cells_without_a_result": 0, "barrier_standard_error_eV": 0.27, "barrier_standard_error_is": "from the 0.27 eV by which such a contact's cells usually scatter", "chemical_potentials_against_the_elements_eV": {"Ga": -0.65, "N": -0.65, "Pt": -0.78, "Sn": -0.39}, "cells": [{"contact_face": "(100)", "contact_strains_percent": [6.9, -1.6], "area_angstrom2": 66.2, "formula": "Ga64N64Pt14Sn28", "electron_barrier_eV": 1.1, "hole_barrier_eV": 2.05, "interface_energy_J_per_m2": 1.38, "k_mesh": [4, 4, 1], "largest_force_eV_per_angstrom": 0.085, "relaxation_settled": true, "thickest_mixed_layer_angstrom": 0.0, "contact_atoms": 42, "contact_atoms_over_3.6_angstrom_from_the_semiconductors": 30, "structure_from_the_learned_potential": {"lattice_angstrom": [[-6.377, 0.0, 0.0], [-3.188, -10.388, 0.0], [0.397, -1.605, 37.229]], "species": ["Sn", "Sn", "Sn", "Sn", "Sn", "Sn", "Pt", "Pt", "Pt", "Pt", "Sn", "Sn", "Sn", "Sn", "Sn", "Ga", "N", "N", "Ga", "Ga", "N", "N", "Ga", "Ga", "Ga", "N", "N", "N", "N", "Ga", "Ga", "N", "N", "Ga", "Ga", "Ga", "N", "Ga", "N", "N", "N", "N", "N", "Ga", "Ga", "Ga", "Ga", "Ga", "N", "Ga", "N", "Ga", "N", "Ga", "N", "Ga", "N", "Ga", "N", "Ga", "N", "Ga", "N", "Ga", "N", "Ga", "N", "Ga", "N", "Ga", "N", "Ga", "N", "Ga", "N", "Ga", "N", "Ga", "N", "Ga", "N", "Ga", "N", "Ga", "N", "Ga", "N", "Ga", "N", "Ga", "N", "Ga", "N", "Ga", "N", "Ga", "N", "Ga", "N", "Ga", "N", "Ga", "N", "Ga", "N", "Ga", "N", "Ga", "N", "Ga", "N", "Ga", "Ga", "Ga", "Ga", "N", "N", "N", "N", "Ga", "Ga", "N", "N", "N", "Ga", "Ga", "N", "N", "Ga", "Ga", "Ga", "N", "N", "N", "Ga", "Ga", "Ga", "N", "N", "N", "N", "Ga", "Ga", "Sn", "Sn", "Sn", "Sn", "Sn", "Pt", "Pt", "Pt", "Pt", "Sn", "Sn", "Sn", "Sn", "Sn", "Sn", "Pt", "Pt", "Pt", "Sn", "Sn", "Sn", "Sn", "Sn", "Sn", "Pt", "Pt", "Pt"], "cartesian_positions_angstrom": [[-8.22, -7.12, -15.65], [-4.986, -7.151, -15.568], [-4.866, -0.226, -15.524], [-4.858, -3.781, -15.349], [-1.686, -0.2, -15.36], [-1.677, -3.751, -15.272], [-6.738, -8.604, -14.026], [-3.329, -5.631, -13.937], [-6.308, -1.97, -13.848], [-4.705, -10.062, -12.697], [-8.437, -10.049, -12.567], [-7.609, -6.495, -12.432], [-4.628, -7.464, -12.346], [-2.007, -2.237, -12.171], [-4.756, -3.218, -12.02], [-1.57, 0.009, -10.203], [-4.777, -7.098, -10.184], [-7.976, -7.151, -10.171], [-4.804, -5.158, -10.116], [-4.764, -0.088, -10.048], [-1.607, -1.986, -10.056], [-4.783, -2.026, -10.054], [-7.971, -5.269, -9.88], [-6.371, -7.811, -9.276], [-3.188, -7.812, -9.264], [-6.354, -9.757, -9.222], [-3.188, -9.758, -9.196], [-3.195, -4.557, -9.176], [-6.384, -4.551, -9.153], [-6.392, -2.596, -9.168], [-3.187, -2.602, -9.139], [-6.374, -7.17, -7.409], [-3.188, -7.167, -7.402], [-3.176, 0.002, -7.352], [-6.384, -0.002, -7.344], [-3.2, -5.221, -7.308], [-6.385, -1.959, -7.336], [-6.368, -5.22, -7.303], [-3.188, -1.956, -7.324], [-7.968, -9.755, -6.448], [-1.598, -4.565, -6.432], [-4.783, -9.748, -6.435], [-4.783, -4.555, -6.425], [-7.968, -7.803, -6.459], [-4.782, -7.8, -6.455], [-4.788, -2.592, -6.42], [-1.594, -2.602, -6.415], [-1.595, -5.201, -4.582], [-7.971, -7.154, -4.62], [-4.782, -5.199, -4.577], [-4.783, -7.152, -4.618], [-7.97, -10.385, -4.593], [-4.784, -1.953, -4.595], [-4.783, -10.386, -4.587], [-1.594, -1.955, -4.593], [-3.188, -7.789, -3.682], [-3.188, -9.746, -3.682], [-6.377, -7.789, -3.682], [-6.377, -9.746, -3.682], [-6.377, -2.595, -3.682], [-6.377, -4.552, -3.682], [-3.188, -2.595, -3.682], [-3.188, -4.552, -3.682], [-6.377, -5.192, -1.841], [-6.377, -7.148, -1.841], [-3.188, -5.192, -1.841], [-3.188, -7.148, -1.841], [-6.377, -10.386, -1.841], [-3.188, -1.955, -1.841], [-3.188, -10.386, -1.841], [-6.377, -1.955, -1.841], [-7.971, -7.789, -0.92], [-7.971, -9.746, -0.92], [-4.783, -7.789, -0.92], [-4.783, -9.746, -0.92], [-4.783, -2.595, -0.92], [-4.783, -4.552, -0.92], [-1.594, -2.595, -0.92], [-1.594, -4.552, -0.92], [-4.783, -5.192, 0.92], [-4.783, -7.148, 0.92], [-1.594, -5.192, 0.92], [-7.971, -7.148, 0.92], [-4.783, -10.386, 0.92], [-1.594, -1.955, 0.92], [-7.971, -10.386, 0.92], [-4.783, -1.955, 0.92], [-6.377, -7.789, 1.841], [-6.377, -9.746, 1.841], [-3.188, -7.789, 1.841], [-3.188, -9.746, 1.841], [-3.188, -2.595, 1.841], [-3.188, -4.552, 1.841], [-6.377, -2.595, 1.841], [-6.377, -4.552, 1.841], [-3.188, -5.192, 3.682], [-3.188, -7.148, 3.682], [-6.377, -5.192, 3.682], [-6.377, -7.148, 3.682], [-3.188, -10.386, 3.682], [-6.377, -1.955, 3.682], [-6.377, -10.386, 3.682], [-3.188, -1.955, 3.682], [-4.784, -7.791, 4.586], [-4.782, -9.746, 4.61], [-7.97, -7.791, 4.576], [-7.972, -9.744, 4.605], [-1.594, -2.593, 4.594], [-1.594, -4.549, 4.603], [-4.782, -2.598, 4.586], [-4.783, -4.554, 4.605], [-4.784, -0.004, 6.433], [-7.969, -5.18, 6.434], [-4.782, -5.191, 6.437], [-1.589, -0.003, 6.442], [-7.972, -7.139, 6.421], [-4.78, -1.954, 6.432], [-4.787, -7.152, 6.441], [-1.594, -1.957, 6.448], [-3.176, -7.806, 7.3], [-6.397, -7.797, 7.315], [-3.187, -4.546, 7.361], [-6.38, -9.749, 7.363], [-6.375, -4.552, 7.366], [-6.365, -2.594, 7.345], [-3.198, -2.591, 7.349], [-3.181, -9.755, 7.38], [-3.18, -7.129, 9.154], [-3.182, -5.177, 9.191], [-3.188, -0.008, 9.196], [-6.374, -5.18, 9.204], [-6.357, -1.966, 9.194], [-6.41, -7.135, 9.193], [-3.214, -1.962, 9.216], [-6.365, -0.02, 9.235], [-4.783, -7.825, 9.856], [-1.603, -2.63, 10.054], [-4.781, -9.716, 10.064], [-4.771, -4.602, 10.111], [-1.584, -4.586, 10.143], [-7.966, -9.695, 10.134], [-8.004, -7.743, 10.153], [-4.796, -2.61, 10.226], [-8.12, -5.744, 12.12], [-7.546, -10.27, 12.173], [-4.775, -4.951, 12.283], [-4.917, -9.123, 12.33], [-1.127, -2.129, 12.559], [-4.859, -2.361, 12.721], [-6.026, -6.855, 13.795], [-2.72, -3.821, 13.943], [-6.371, -0.022, 13.937], [-7.76, -8.681, 15.226], [-4.582, -1.889, 15.372], [-7.565, -5.36, 15.498], [-4.601, -8.639, 15.472], [-4.426, -5.291, 15.531], [-1.407, -1.895, 15.544], [-6.084, -3.574, 17.098], [-3.019, -0.098, 16.945], [-2.884, -7.02, 17.063], [-1.366, -1.866, 18.654], [-4.548, -8.785, 18.556], [-7.72, -8.783, 18.497], [-7.694, -5.282, 18.679], [-4.482, -5.285, 18.688], [-4.506, -1.845, 18.579], [-2.856, -3.6, 20.288], [-6.149, -0.142, 20.113], [-6.133, -7.02, 20.136]]}, "structure_relaxed_in_r2scan": {"lattice_angstrom": [[-6.377, 0.0, 0.0], [-3.188, -10.388, 0.0], [0.324, -1.714, 37.141]], "species": ["Sn", "Sn", "Sn", "Sn", "Sn", "Sn", "Pt", "Pt", "Pt", "Pt", "Sn", "Sn", "Sn", "Sn", "Sn", "Ga", "N", "N", "Ga", "Ga", "N", "N", "Ga", "Ga", "Ga", "N", "N", "N", "N", "Ga", "Ga", "N", "N", "Ga", "Ga", "Ga", "N", "Ga", "N", "N", "N", "N", "N", "Ga", "Ga", "Ga", "Ga", "Ga", "N", "Ga", "N", "Ga", "N", "Ga", "N", "Ga", "N", "Ga", "N", "Ga", "N", "Ga", "N", "Ga", "N", "Ga", "N", "Ga", "N", "Ga", "N", "Ga", "N", "Ga", "N", "Ga", "N", "Ga", "N", "Ga", "N", "Ga", "N", "Ga", "N", "Ga", "N", "Ga", "N", "Ga", "N", "Ga", "N", "Ga", "N", "Ga", "N", "Ga", "N", "Ga", "N", "Ga", "N", "Ga", "N", "Ga", "N", "Ga", "N", "Ga", "N", "Ga", "Ga", "Ga", "Ga", "N", "N", "N", "N", "Ga", "Ga", "N", "N", "N", "Ga", "Ga", "N", "N", "Ga", "Ga", "Ga", "N", "N", "N", "Ga", "Ga", "Ga", "N", "N", "N", "N", "Ga", "Ga", "Sn", "Sn", "Sn", "Sn", "Sn", "Pt", "Pt", "Pt", "Pt", "Sn", "Sn", "Sn", "Sn", "Sn", "Sn", "Pt", "Pt", "Pt", "Sn", "Sn", "Sn", "Sn", "Sn", "Sn", "Pt", "Pt", "Pt"], "cartesian_positions_angstrom": [[-8.19, -7.058, -15.612], [-4.997, -7.136, -15.542], [-4.884, -0.177, -15.496], [-4.847, -3.751, -15.334], [-1.688, -0.153, -15.324], [-1.661, -3.688, -15.258], [-6.73, -8.548, -14.006], [-3.345, -5.613, -13.978], [-6.259, -1.957, -13.86], [-4.709, -10.09, -12.682], [-8.438, -10.047, -12.579], [-7.671, -6.498, -12.401], [-4.587, -7.498, -12.361], [-1.947, -2.276, -12.167], [-4.737, -3.171, -12.008], [-1.579, 0.007, -10.202], [-4.781, -7.073, -10.2], [-7.986, -7.142, -10.16], [-4.796, -5.122, -10.148], [-4.773, -0.061, -10.074], [-1.601, -1.972, -10.03], [-4.78, -2.001, -10.034], [-7.956, -5.223, -9.962], [-6.376, -7.792, -9.296], [-3.196, -7.797, -9.273], [-6.358, -9.742, -9.22], [-3.2, -9.743, -9.19], [-3.183, -4.548, -9.177], [-6.376, -4.544, -9.148], [-6.385, -2.59, -9.162], [-3.186, -2.593, -9.136], [-6.372, -7.163, -7.406], [-3.194, -7.159, -7.396], [-3.179, 0.012, -7.368], [-6.387, 0.008, -7.358], [-3.193, -5.213, -7.337], [-6.382, -1.948, -7.321], [-6.371, -5.214, -7.325], [-3.188, -1.945, -7.311], [-7.969, -9.747, -6.445], [-1.596, -4.559, -6.428], [-4.785, -9.743, -6.431], [-4.78, -4.552, -6.429], [-7.97, -7.796, -6.472], [-4.784, -7.794, -6.463], [-4.787, -2.588, -6.424], [-1.593, -2.596, -6.42], [-1.595, -5.201, -4.594], [-7.971, -7.156, -4.615], [-4.782, -5.198, -4.593], [-4.783, -7.152, -4.61], [-7.97, -10.383, -4.605], [-4.783, -1.952, -4.586], [-4.784, -10.385, -4.598], [-1.594, -1.954, -4.584], [-3.188, -7.789, -3.682], [-3.188, -9.746, -3.682], [-6.377, -7.789, -3.682], [-6.377, -9.746, -3.682], [-6.377, -2.595, -3.682], [-6.377, -4.552, -3.682], [-3.188, -2.595, -3.682], [-3.188, -4.552, -3.682], [-6.377, -5.192, -1.841], [-6.377, -7.148, -1.841], [-3.188, -5.192, -1.841], [-3.188, -7.148, -1.841], [-6.377, -10.386, -1.841], [-3.188, -1.955, -1.841], [-3.188, -10.386, -1.841], [-6.377, -1.955, -1.841], [-7.971, -7.789, -0.92], [-7.971, -9.746, -0.92], [-4.783, -7.789, -0.92], [-4.783, -9.746, -0.92], [-4.783, -2.595, -0.92], [-4.783, -4.552, -0.92], [-1.594, -2.595, -0.92], [-1.594, -4.552, -0.92], [-4.783, -5.192, 0.92], [-4.783, -7.148, 0.92], [-1.594, -5.192, 0.92], [-7.971, -7.148, 0.92], [-4.783, -10.386, 0.92], [-1.594, -1.955, 0.92], [-7.971, -10.386, 0.92], [-4.783, -1.955, 0.92], [-6.377, -7.789, 1.841], [-6.377, -9.746, 1.841], [-3.188, -7.789, 1.841], [-3.188, -9.746, 1.841], [-3.188, -2.595, 1.841], [-3.188, -4.552, 1.841], [-6.377, -2.595, 1.841], [-6.377, -4.552, 1.841], [-3.188, -5.192, 3.682], [-3.188, -7.148, 3.682], [-6.377, -5.192, 3.682], [-6.377, -7.148, 3.682], [-3.188, -10.386, 3.682], [-6.377, -1.955, 3.682], [-6.377, -10.386, 3.682], [-3.188, -1.955, 3.682], [-4.784, -7.792, 4.596], [-4.781, -9.747, 4.605], [-7.97, -7.79, 4.592], [-7.971, -9.744, 4.596], [-1.594, -2.592, 4.606], [-1.593, -4.549, 4.597], [-4.781, -2.597, 4.597], [-4.782, -4.554, 4.599], [-4.781, 0.0, 6.438], [-7.964, -5.179, 6.441], [-4.776, -5.187, 6.444], [-1.585, 0.003, 6.455], [-7.965, -7.139, 6.425], [-4.774, -1.95, 6.427], [-4.783, -7.148, 6.434], [-1.59, -1.951, 6.447], [-3.176, -7.801, 7.322], [-6.383, -7.792, 7.342], [-3.181, -4.538, 7.353], [-6.381, -9.743, 7.355], [-6.369, -4.542, 7.355], [-6.358, -2.585, 7.358], [-3.193, -2.584, 7.366], [-3.172, -9.75, 7.372], [-3.173, -7.116, 9.141], [-3.169, -5.166, 9.199], [-3.181, 0.009, 9.208], [-6.367, -5.164, 9.206], [-6.34, -1.954, 9.19], [-6.386, -7.116, 9.187], [-3.209, -1.948, 9.213], [-6.359, -0.002, 9.251], [-4.763, -7.785, 9.955], [-1.588, -2.596, 10.077], [-4.778, -9.713, 10.038], [-4.763, -4.586, 10.105], [-1.575, -4.559, 10.135], [-7.954, -9.667, 10.142], [-7.99, -7.713, 10.138], [-4.785, -2.596, 10.232], [-8.092, -5.734, 12.121], [-7.554, -10.206, 12.208], [-4.826, -4.916, 12.299], [-4.854, -9.068, 12.308], [-1.136, -2.128, 12.572], [-4.853, -2.316, 12.713], [-6.096, -6.847, 13.838], [-2.747, -3.856, 13.928], [-6.412, -0.02, 13.951], [-7.801, -8.72, 15.25], [-4.632, -1.896, 15.348], [-7.656, -5.402, 15.488], [-4.643, -8.658, 15.46], [-4.465, -5.305, 15.496], [-1.434, -1.892, 15.518], [-6.164, -3.63, 17.051], [-3.059, -0.165, 16.967], [-2.94, -7.032, 17.085], [-1.41, -1.903, 18.599], [-4.584, -8.836, 18.532], [-7.77, -8.826, 18.464], [-7.748, -5.31, 18.659], [-4.548, -5.324, 18.634], [-4.576, -1.892, 18.542], [-2.942, -3.612, 20.188], [-6.188, -0.185, 20.061], [-6.178, -7.074, 20.053]]}}], "run_times": ["structure search with the learned potential PET-MAD (171 atoms): 771 s on 16 vCPUs (AMD EPYC).", "structure search with the learned potential PET-MAD (170 atoms): 520 s on 16 vCPUs (Intel Xeon).", "r²SCAN relaxation of a contact's cell in our DFT code (170 atoms): 735 s on 16 vCPUs (Intel Xeon).", "r²SCAN single point of a contact's cell in our DFT code (170 atoms): 171 s on 32 vCPUs (Intel Xeon).", "r²SCAN single point of the bulk semiconductor in our DFT code (4 atoms): 16 s on 16 vCPUs (Intel Xeon).", "r²SCAN single points of the bulk references in our DFT code, 4 runs (2 to 4 atoms): 7 to 32 s each on 8 vCPUs (Intel Xeon).", "r²SCAN single points of the bulk references in our DFT code, 2 runs (1 to 4 atoms): 4 to 7 s each on 16 vCPUs (AMD EPYC)."]}